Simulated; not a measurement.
{"formula": "La2IrPdP2O2", "space_group": "P-4m2", "property": "plasma frequency and Fermi velocity", "method": {"name": "r²SCAN", "program": "The DFT code and BoltzTraP2 26.3.1", "known_error": "In our tests on 28 metals, its plasma frequencies missed the measured ones by 13% in the median and were mostly too high, most of all in the magnets Fe and FeSn, at 1.7 and 2.6 times the measured."}, "notes": ["BoltzTraP2 interpolated the bands from 354 irreducible k-points. The sums over the Fermi surface are at 300 K, without spin–orbit coupling. The plasma frequency is Drude's, unscreened. All electrons are taken to have one mean free path λ, which isn't calculated. Correlations that make electrons heavier are left out."], "structure": {"cell": {"a": 4.117, "c": 8.403}, "sites": [["La", "2g", 0, 0.5, 0.3572], ["Ir", "1a", 0, 0, 0], ["Pd", "1b", 0.5, 0.5, 0], ["P", "2g", 0, 0.5, 0.8583], ["O", "1c", 0.5, 0.5, 0.5], ["O", "1d", 0, 0, 0.5]], "relaxed_in": "r²SCAN", "starting_structure": "a calculated one from the Open Quantum Materials Database"}, "values": {"plasma_frequency_eV": 3.82, "rms_fermi_velocity_1e5_m_per_s": 4.53, "resistivity_times_mean_free_path_1e-16_ohm_m2": 18.5, "lowest_plasma_frequency_eV": 0.36, "highest_plasma_frequency_eV": 4.67, "resistivity_times_mean_free_path_along_best_axis_1e-16_ohm_m2": 12.3, "resistivity_times_mean_free_path_along_worst_axis_1e-16_ohm_m2": null}, "ground_state": {"method": "r²SCAN", "program": "dft", "energy_above_hull_meV_per_atom": 46, "magnetic_order": "none"}, "notes_on_the_results": {"notes": ["The plasma frequency is 4.67 eV in the ab plane and 0.36 along c, with a root mean square of 3.82. On their own k-mesh, these sums have 0.48 states per eV and atom at the Fermi level.", "The resistivity times λ is 12.3 × 10⁻¹⁶ Ω m² in the ab plane and 1900 along c, with a harmonic mean of 18.5. A product of over 999 isn't given as a value, since it is only rough, and the k-mesh's noise can make it far too low."]}, "run_times": {"this_property": ["r²SCAN single point with band energies, 2 runs (8 atoms, 294 k-points): 20 s (bands at 65 k-points) and 21 s (bands at 147 k-points) on 4 vCPUs (AMD EPYC).", "r²SCAN single point with band energies, 3 runs (8 atoms, 294 k-points): from 12 s (bands at 354 k-points) to 15 s (bands at 320 k-points) on 16 vCPUs (AMD EPYC), summing to 40 s.", "BoltzTraP2, band interpolation and Boltzmann transport, 3 runs (8 atoms, 4 bands): from 4 s (65 irreducible k-points) to 6 s (354 irreducible k-points) on 4 vCPUs (AMD EPYC), summing to 14 s.", "Together these used 14 vCPU-minutes."]}}